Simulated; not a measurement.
{"formula": "Zn4SeS3", "space_group": "P-43m", "property": "refractive index and optical absorption", "method": {"name": "r²SCAN by independent particles, moved to HSE06's gap, without excitons, local fields, phonons or spin–orbit coupling", "program": "dft", "known_error": "In our tests on 54 crystals with direct gaps over 1.2 eV, it missed the refractive index measured below the gap by 3% on average, while Abbe numbers were about a quarter too high, and absorption near the edge was often only half the measured."}, "notes": ["The onsets share the error of HSE06's gap. In our tests on 150 semiconductors to which it gave 1 to 4 eV, HSE06 missed the measured gap by 0.3 eV on average, and was up to about 1 eV too narrow in ionic ones.", "The remaining notes are on the crystal's structure and ground state.", "The gap in r²SCAN is typically 20 to 30% too narrow, by our tests."], "structure": {"cell": {"a": 5.459}, "sites": [["Zn", "4e", 0.2563, 0.2563, 0.2563], ["Se", "1a", 0, 0, 0], ["S", "3c", 0, 0.5, 0.5]], "relaxed_in": "r²SCAN", "starting_structure": "an ordered model of a disordered alloy, made by putting other elements into a structure from the Materials Project or the Crystallography Open Database and relaxing it with the learned potential PET-OMat"}, "values": {"refractive_index_at_long_wavelengths": 2.33, "electronic_permittivity": 5.42, "refractive_index_at_589_nm": 2.43, "abbe_number": 17, "onset_of_direct_absorption_at_1_per_μm_eV": 3.06, "onset_above_band_gap_eV": 0.02, "onset_of_direct_absorption_at_10_per_μm_eV": 4.33, "direct_absorption_at_589_nm_per_μm": 0, "efficiency_of_an_ideal_solar_cell_0.5_μm_thick_by_direct_absorption_percent": 3.8}, "ground_state": {"method": "r²SCAN", "program": "dft", "energy_above_hull_meV_per_atom": 8, "magnetic_order": "none"}, "notes_on_the_results": {"notes": ["Every transition is moved up by 0.64 eV, which makes the least direct gap 3.03 eV, as in HSE06. That is also its band gap.", "The transition across r²SCAN's least direct gap, at Γ, is allowed: its Kane energy 2|p|²/m is 10.22 eV, as a mean over polarisations. That is summed over the 3 transitions within about 0.03 eV of the lowest.", "Up to 10 eV, the mean ε₂, smoothed, has peaks of 17 at 6.9 eV and 9.2 at 8.5 eV.", "Sunlight (AM1.5G) offers 1.7 mA/cm² above the band gap of 3.03 eV, of which a film 500 nm thick on a mirror, with no reflection at its front, absorbs 1.5. With only the radiative loss of a perfect absorber with that gap, a film's efficiency would be 3.8%."]}, "run_times": {"this_property": ["HSE06 single point with band energies (8 atoms, 54 k-points, bands at 1 k-point): 13 s on 16 vCPUs (AMD EPYC).", "r²SCAN single point with independent-particle optics, 2 runs (8 atoms, 5×5×5 k-mesh): 7 s (1 k-point for the optics, 14 empty bands) and 50 s (32 empty bands) on 4 vCPUs (AMD EPYC).", "Together these used 7.3 vCPU-minutes."]}}